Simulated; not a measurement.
{"formula": "Sr3Ta4O12F2", "space_group": "R-3m", "property": "elastic stiffness", "method": {"name": "r²SCAN, from the stresses under strains of about 1% with the atoms relaxed, at 0 K", "program": "dft", "known_error": "In our tests of r²SCAN on semiconductors and insulators without moments, the bulk modulus was typically 6% from the measured one (167 crystals), and the shear modulus 4%, mostly too high (57)."}, "notes": ["The constants are the independent ones, in Voigt's notation, with x along a and y in the plane of a and b.", "The first three moduli are a polycrystal's, as Hill's means of Reuss's and Voigt's bounds, and they give the sound speeds and the Debye temperature. The hydrostatic bulk modulus is a single crystal's, in the limit of zero pressure. The minimum conductivity is Cahill's estimate of what vibrations alone would carry in the same solid fully disordered, at high temperature, and isn't the crystal's.", "An elastically stable crystal can still have unstable vibrations.", "The values leave out spin–orbit coupling.", "The remaining notes are on the crystal's structure and ground state.", "In a wide-gap oxide of Ti, V, Nb, Ta, Mo or W, the gap in r²SCAN is typically 0 to 15% below the measured edge of absorption, by our tests."], "values": {"bulk_modulus_GPa": 145, "shear_modulus_GPa": 97.8, "young_modulus_GPa": 240, "poisson_ratio": 0.22, "elastically_stable": true, "elastic_constants_GPa": {"C11": 283, "C12": 73.1, "C13": 76.4, "C33": 289, "C44": 90.7, "C14": 16.3}, "density_g_per_cm3": 6.86, "hydrostatic_bulk_modulus_GPa": 145, "bulk_modulus_bounds_GPa": [145, 145], "shear_modulus_bounds_GPa": [96.4, 99.2], "universal_anisotropy_index": 0.14, "bulk_over_shear_modulus": 1.48, "young_moduli_along_x_y_z_GPa": [248, 248, 256], "linear_compressibilities_along_x_y_z_per_TPa": [2.33, 2.33, 2.23], "longitudinal_sound_speed_km_per_s": 6.34, "transverse_sound_speed_km_per_s": 3.78, "mean_sound_speed_km_per_s": 4.18, "debye_temperature_K": 516, "minimum_lattice_thermal_conductivity_W_per_m_K": 1.3}, "structure": {"cell": {"a": 7.529, "c": 18.01}, "sites": [["Sr", "9d", 0.5, 0, 0.5], ["Ta", "3b", 0, 0, 0.5], ["Ta", "9e", 0.5, 0, 0], ["O", "18h", 0.121, 0.879, 0.6892], ["O", "18h", 0.1277, 0.8723, 0.4404], ["F", "6c", 0, 0, 0.1238]], "relaxed_in": "r²SCAN", "starting_structure": "a calculated one from the Materials Project"}, "ground_state": {"method": "r²SCAN", "program": "dft", "energy_above_hull_meV_per_atom": 23, "magnetic_order": "none"}, "run_times": {"this_property": ["r²SCAN relaxation in a fixed cell for the elastic constants, 5 runs (21 atoms, 4×4×4 k-mesh): from 9 s to 21 s (both of those: 3 steps) on 16 vCPUs (AMD EPYC), summing to 73 s."]}}